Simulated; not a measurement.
{"formula": "LiTlRuBr6", "space_group": "P312", "property": "Bader charges", "method": {"name": "r²SCAN+rVV10, with Bader's analysis of the density", "program": "our DFT code", "known_error": "In our tests on over 100 crystals, our DFT code's and VASP's mean charges of an element differed by 0.01 e in the median, and by about 0.3 e at most, in perchlorates, where our DFT code's match a calculation with all the electrons."}, "notes": ["A Bader charge is not an oxidation state: in a salt it's usually smaller, and in an alloy it also counts how the atoms share the space.", "Our own script averages the atoms' charges, and gives any maximum of the density on a bond between two like atoms of a non-metal or metalloid to those atoms.", "The values leave out spin–orbit coupling.", "The remaining notes are on the crystal's structure and ground state.", "Without a U, the gap in r²SCAN+rVV10 of a compound with moments on an open d shell can be several times too narrow.", "The magnetic orders were compared without spin–orbit coupling, which is strong on Ru, and can change which is lowest.", "r²SCAN+rVV10 can choose the wrong magnetic order, or give one to a crystal that really has none."], "values": {"mean_charges_e": {"Li": 0.9, "Tl": 0.74, "Ru": 1.09, "Br": -0.46}, "mean_basin_volumes_Å3": {"Li": 3.6, "Tl": 30.5, "Ru": 14.2, "Br": 35.6}}, "structure": {"cell": {"a": 6.729, "c": 6.768}, "sites": [["Li", "1a", 0, 0, 0], ["Tl", "1d", "1/3", "2/3", 0.5], ["Ru", "1e", "2/3", "1/3", 0], ["Br", "6l", 0.3522, 0.0501, 0.7841]], "relaxed_in": "r²SCAN+rVV10", "starting_structure": "a calculated one from the Alexandria database"}, "ground_state": {"method": "r²SCAN+rVV10", "program": "our DFT code", "energy_above_hull_meV_per_atom": 55, "magnetic_order": "antiferromagnetic"}, "run_times": {"this_property": ["Our DFT code, r²SCAN+rVV10 single point with Bader charges (18 atoms, 75 k-points, spin-polarised): 50 s on 16 vCPUs (Intel Xeon)."]}}